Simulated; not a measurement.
{"formula": "Sr2RhRuO8", "space_group": "P1", "property": "band gap and magnetic moments under pressure", "method": {"name": "r²SCAN, from cells of slightly less and more volume with the shape and atoms relaxed, at 0 K", "program": "dft", "known_error": "In our tests of r²SCAN on nine mostly stiff crystals without moments, the gap's dE/d ln V was on average 1.0 eV from the measured one and its dE/dP 7 meV per GPa, though a soft crystal's error per GPa can be many times that, and those tests say nothing of a magnet's slopes."}, "notes": ["The remaining notes are on the crystal's structure and ground state.", "The ground state leaves out spin–orbit coupling, which is strong on Rh and Ru, and can change or remove the moments, and with them the order and any gap.", "r²SCAN can choose the wrong magnetic order, or give one to a crystal that really has none."], "caution": "Some of these results are doubtful; see the notes after them.", "structure": {"cell": {"a": 5.275, "b": 5.995, "c": 6.172, "alpha": 76.57, "beta": 68.54, "gamma": 75.9}, "sites": [["Sr", "1a", 0, 0, 0], ["Sr", "1a", 0.2584, 0.3503, 0.3197], ["Rh", "1a", 0.6307, 0.1909, 0.656], ["Ru", "1a", 0.6192, 0.6839, 0.6522], ["O", "1a", 0.3992, 0.5248, 0.5922], ["O", "1a", 0.4082, 0.1596, 0.9731], ["O", "1a", 0.4079, 0.9822, 0.6015], ["O", "1a", 0.4633, 0.6384, 0.9607], ["O", "1a", 0.8001, 0.234, 0.3279], ["O", "1a", 0.8384, 0.8858, 0.7083], ["O", "1a", 0.8665, 0.3596, 0.7115], ["O", "1a", 0.8716, 0.6943, 0.3662]], "relaxed_in": "r²SCAN", "starting_structure": "a calculated one from the Alexandria database"}, "values": {"gap_slope_with_pressure_meV_per_GPa": null, "gap_slope_with_log_volume_eV": null, "least_direct_gap_slope_with_log_volume_eV": -1.21, "log_moment_slope_with_log_volume": 0.23, "hydrostatic_bulk_modulus_GPa": 57.9}, "ground_state": {"method": "r²SCAN", "program": "dft", "energy_above_hull_meV_per_atom": 117, "band_gap_eV": 0.4, "magnetic_order": "antiferromagnetic"}, "notes_on_the_results": {"notes": ["With 1% less and more volume (steps of 0.01 in ln V), and the shape and atoms relaxed, in the same magnetic order, the pressure changes by +0.60 and −0.56 GPa, which is a bulk modulus of 57.9 GPa. Each 1% of volume changes a by 0.67%, b by 0.16% and c by 0.22%, and the angles too.", "The r²SCAN gap changes by +4 meV when squeezed and by −10 meV when stretched. Those make no single slope, as the top of the valence bands moves to another k-point when squeezed. The squeezed side alone gives a dE/d ln V of −0.44 eV and the stretched side −1.01, and neither counts as a result.", "The least direct gap changes by +12 meV when squeezed and by −12 meV when stretched, so its dE/d ln V is −1.21 eV and its dE/dP is 20.9 meV per GPa.", "The integral of the spin density's size, which is 0.25 μB per atom, changes by −0.24% when squeezed and by +0.22% when stretched, so d ln m/d ln V is 0.23.", "The remaining notes are on the crystal's structure and ground state.", "The crystal's relaxation began in space group P-1 with 12 atoms in the primitive cell, and didn't keep that symmetry.", "Against the structure on which the magnetic orders were first compared, the lowest one's relaxation strains the crystal by up to 1.7% and shifts atoms by up to 0.24 Å.", "Without a U, the gap in r²SCAN of a compound with moments on an open d shell can be several times too narrow."]}, "run_times": {"this_property": ["r²SCAN relaxation in a fixed cell, 11 runs (24 atoms, 112 k-points, spin-polarised): from 62 s (5 steps) to 4.7 min (8 steps) on 16 vCPUs, summing to 28 min.", "r²SCAN single point with band energies, 3 runs (24 atoms, 112 k-points, bands at 69 k-points, spin-polarised): 85 s to 1.7 min each on 16 vCPUs (Intel Xeon), summing to 4.6 min.", "Together these used 8.7 vCPU-hours."]}}